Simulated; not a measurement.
{"formula": "USiO4", "space_group": "I4_1/amd", "property": "relaxed structure and formation energy", "method": {"name": "r²SCAN+U (U = 1 eV on uranium)", "program": "dft", "known_error": "On oxides and halides of Ce and uranium in our tests, it missed measured formation enthalpies by 0.04 eV per atom on average."}, "notes": ["The values with spin–orbit coupling rest on a further run, with no atom moved and the spins started along c. All the others leave it out.", "The hull is built from a list of measured and predicted phases of these elements, in the same method. Most of those were relaxed by a learned potential and then loosely by DFT, which in a few left the potential's cell as it was.", "The energies of the metals with a U, and of O₂, F₂ and Cl₂, each have a shift that is fitted to measured formation enthalpies.", "Our list of phases has no other structure of this formula, so none was compared.", "The moments on uranium are the spins alone, without the orbital moment, which opposes the spin and is usually as large or larger. The real moments on uranium, and their order, may be quite different, or they may vanish.", "Uranium has no stable isotope, so this crystal is radioactive.", "The formation energy isn't corrected for spin–orbit coupling.", "In our tests on UO₂, CeO₂ and CeF₃, the gap in r²SCAN+U was about 1 to 3 eV too narrow (against the measured gaps in Chen and Kaltsoyannis, J. Phys. Chem. C 126, 11426, 2022; Lukens et al., Chemical Science, 2023; and Itoh et al., Journal of Luminescence, 2009).", "With spin–orbit coupling a gap in r²SCAN+U is usually too narrow, so it needn't be nearer the real one than the gap without.", "r²SCAN+U can choose the wrong magnetic order, or give one to a crystal that really has none."], "caution": "Some of these results are doubtful; see the notes after them.", "values": {"formation_energy_eV_per_atom": -3.413, "energy_above_hull_meV_per_atom": 0, "band_gap_eV": 1.68, "gap_is_direct": false, "least_direct_gap_eV": 1.71, "density_g_per_cm3": 7.14, "volume_Å3_per_atom": 12.79, "magnetic_order": "antiferromagnetic", "kind_of_order_is_decided_in_this_method": true, "net_moment_μB_per_formula_unit": 0.0, "band_gap_with_spin_orbit_eV": 1.48, "dimensions_of_bonding": 3, "is_polar": false, "nearest_neighbours_Å": {"Si–O": 1.64, "U–O": 2.3}, "neighbours": {"U": "8 O (4 at 2.30 and 4 at 2.45 Å) [distorted UO₈ triangular dodecahedron]", "Si": "4 O at 1.64 Å [SiO₄ tetrahedron, angles 101 to 114°]", "O": "1 Si at 1.64 Å and 2 U at 2.30 and 2.45 Å"}, "shortest_distances_of_other_pairs_Å": {"U–Si": 3.14, "U–U": 3.83, "Si–Si": 3.83}, "lowest_mixture_of_other_formulas": [{"formula": "SiO2", "space_group": "P3_221", "share_of_atoms": 0.5, "formation_energy_eV_per_atom": -3.12, "structure_is_from": "the Materials Project"}, {"formula": "UO2", "space_group": "Cmce", "share_of_atoms": 0.5, "formation_energy_eV_per_atom": -3.696, "structure_is_from": "our own calculations"}], "energy_above_that_mixture_meV_per_atom": -5}, "measured": ["Measured at an unlisted temperature: a = 6.995 Å and c = 6.263 Å (Fuchs and Gebert, American Mineralogist 43, 243, 1958; COD 9000080). The relaxed volume is 0.2% larger. In the measured cell, the relaxed fractional coordinates put every atom within 0.09 Å of its measured place. One Si atom's 4 nearest O in the measured crystal lie at a mean of 1.58 Å, and in the relaxed one the same atoms lie at a mean of 1.64 Å. Either the calculation or the measurement may be at fault, since published coordinates are often much less sure than the cell.", "The measured enthalpy of formation is −3.403 eV per atom, at 298 K, by oxide melt drop calorimetry, taken here to be of the form with space group I4_1/amd (quoted by Strzelecki et al., Inorganic Chemistry, 2020).", "The measured bulk modulus is 186 GPa, at room temperature, by x-ray diffraction under pressure, on a powder (Bauer et al., The Journal of Physical Chemistry C, 2014).", "The measured mean linear thermal expansion is 4.76 × 10⁻⁶/K, from 304 to 1,088 K, by x-ray diffraction, on a powder (Strzelecki et al., Inorganic Chemistry, 2021).", "A measured enthalpy of formation is usually for about 298 K, and from the elements in their standard states. It includes zero-point motion and the heat that the compound and its elements take up from 0 K, which a calculated formation energy leaves out.", "Measured: density 7.185 g/cm³ (coffinite, X-ray).", "Measured: density 7.155 g/cm³ (coffinite (zircon type), 298 K, X-ray diffraction).", "Measured: formation enthalpy -1970 kJ/mol, or -3.403 eV/atom (powder, 298 K, oxide melt solution calorimetry).", "Measured: formation enthalpy -1970 kJ/mol (powder, 298 K, oxide melt solution calorimetry).", "Measured: volume 12.77 Å³/atom (diffraction)."], "structure": {"origin_choice": 2, "cell": {"a": 6.989, "c": 6.286}, "sites": [["U", "4a", 0, 0.75, 0.125], ["Si", "4b", 0, 0.25, 0.375], ["O", "16h", 0, 0.0698, 0.209]], "relaxed_in": "r²SCAN+U (U = 1 eV on uranium)", "before_relaxation": {"source": "a measured one from the Crystallography Open Database", "space_group": "I4_1/amd", "origin_choice": 2, "cell": {"a": 6.995, "c": 6.263}, "sites": [["U", "4a", 0, 0.75, 0.125], ["Si", "4b", 0, 0.25, 0.375], ["O", "16h", 0, 0.07, 0.222]]}}, "notes_on_the_results": {"notes": ["A learned potential took the relaxation's first steps, and DFT finished it. Its relaxation looked for no distortion of lower symmetry, except any that an order of spins or orbitals brings. A separate calculation of its harmonic phonons, in the same method, gave an imaginary mode. That may mean that the crystal would distort at 0 K, but in a metal or a magnet it can also be only an error of that calculation. These values are for the structure as given.", "Through its 8 O, U shares edges with 4 U and 2 Si, and corners with 4 Si. Through its 4 O, Si shares edges with 2 U, and corners with 4 U.", "The formation energy is relative to uranium's fitted energy, diamond Si and O₂'s fitted energy.", "The relaxed crystal is itself among the listed phases, one from the Materials Project, and the Materials Project or the COD lists a sample in its space group.", "Occupations of the f shells' natural orbitals, out of 1 for each spin, with U = 1 eV on uranium: U, majority 0.99 × 2, 0.08 × 2, 0.07, 0.05 × 2 and minority 0.07 × 2, 0.06, 0.05 × 2, 0.03, 0.02. These 5f orbitals are found without spin–orbit coupling, which would mix them, so the real states are combinations of them.", "The electrons with a U may settle in several states, and this is the lowest that a search found in this cell. The orbitals with a U have less symmetry than the starting structure, and the atoms were free to follow.", "The band gap is indirect, from the zone-boundary point k = (0.5, 0.5, 0) to a point near k = (0.58, 0, 0.15). The least direct gap lies at the zone-boundary point k = (0.5, 0.5, 0). Here k is in the reciprocal axes of the conventional cell."]}, "run_times": {"relaxation_and_ground_state": ["r²SCAN+U single point, 13 runs: from 7 s (12 atoms, 45 k-points, light settings) to 34 s (24 atoms, 24 k-points, spin-polarised, light settings) on 4 vCPUs (AMD EPYC), summing to 4.7 min.", "r²SCAN+U single point, 2 runs (spin-polarised, light settings): 13 s (24 atoms, 24 k-points) and 32 s (48 atoms, 18 k-points) on 16 vCPUs (AMD EPYC).", "r²SCAN+U search for the lowest filling of the orbitals, 2 runs (12 atoms, 3×3×3 k-mesh, spin-polarised, light settings): 12 to 51 s each on 4 vCPUs (AMD EPYC).", "r²SCAN+U relaxation (12 atoms, 4×4×4 k-mesh, spin-polarised, 8 steps): 2.1 min on 4 vCPUs (AMD EPYC).", "r²SCAN+U relaxation, 3 runs (12 atoms, spin-polarised): from 50 s (4×4×4 k-mesh, 4 steps) to 92 s (256 k-points, 4 steps) on 16 vCPUs (AMD EPYC), summing to 3.4 min.", "r²SCAN+U single point with band energies, 3 runs (12 atoms, 256 k-points, spin-polarised): from 50 s (bands at 34 k-points) to 65 s (bands at 68 k-points) on 16 vCPUs (AMD EPYC), summing to 2.9 min.", "r²SCAN+U single point with band energies (12 atoms, 45 k-points, bands at 17 k-points, spin-polarised): 65 s on 4 vCPUs (AMD EPYC).", "r²SCAN+U+SOC single point with band energies, 2 runs (12 atoms, 45 k-points): 47 s (bands at 17 k-points) and 90 s (with a search for the band edges over many further k-points) on 16 vCPUs (AMD EPYC).", "Together these used 3.1 vCPU-hours."]}}